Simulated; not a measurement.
{"formula": "Sr5(PO4)3F", "space_group": "P6_3/m", "property": "spin–orbit splittings at the band edges", "method": {"name": "r²SCAN with spin–orbit coupling", "program": "dft", "known_error": "In our tests on 11 semiconductors with no atom heavier than tellurium, r²SCAN's split-off energies were typically 5% under the measured ones (in Carrier and Wei, arXiv:cond-mat/0403409), while its gaps are usually too narrow, and its spin splittings have had only one test against measurement (Sakano et al., arXiv:1205.3005)."}, "notes": ["The bands, and so the gap, were made self-consistent with spin–orbit coupling, with no atom moved.", "The crystal has an inversion, which with time reversal keeps every level twofold, so no band's spins are split.", "Coordinates of k are in the reciprocal axes of the conventional cell.", "The remaining notes are on the crystal's structure and ground state.", "The gap in r²SCAN is typically 20 to 30% too narrow, by our tests."], "values": {"r²SCAN_gap_without_the_coupling_eV": 6.06, "r²SCAN_gap_with_the_coupling_eV": 6.06, "valence_top_at": "near k = (0.25, 0.08, 0)", "conduction_bottom_at": "Γ", "valence_spin_splitting_meV": 0, "valence_spin_splitting_coefficient_α_eV_Å": 0, "conduction_spin_splitting_meV": 0, "conduction_spin_splitting_coefficient_α_eV_Å": 0}, "structure": {"cell": {"a": 9.725, "c": 7.299}, "sites": [["Sr", "4f", "1/3", "2/3", -0.0003], ["Sr", "6h", 0.0143, 0.2545, 0.25], ["P", "6h", 0.4001, 0.3679, 0.25], ["O", "6h", 0.1494, 0.6688, 0.25], ["O", "6h", 0.5362, 0.1197, 0.25], ["O", "12i", 0.0845, 0.3448, 0.5789], ["F", "2a", 0, 0, 0.25]], "relaxed_in": "r²SCAN", "starting_structure": "a measured one from the Crystallography Open Database"}, "ground_state": {"method": "r²SCAN", "program": "dft", "energy_above_hull_meV_per_atom": 0, "magnetic_order": "none"}, "notes_on_the_results": {"notes": ["Without the coupling, neither edge is a threefold level that lies clear of the other bands, so no split-off energy is given."]}, "run_times": {"this_property": ["r²SCAN+SOC single point with band energies (42 atoms, 36 k-points, with a search for the band edges over many further k-points): 41 s on 16 vCPUs (AMD EPYC)."]}}